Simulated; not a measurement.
{"formula": "Sr2CaWO6", "space_group": "Fm-3m", "property": "band gap under pressure", "method": {"name": "r²SCAN, from cells of slightly less and more volume with the shape and atoms relaxed, at 0 K", "program": "dft", "known_error": "In our tests of r²SCAN on nine mostly stiff crystals without moments, the gap's dE/d ln V was on average 1.0 eV from the measured one and its dE/dP 7 meV per GPa, though a soft crystal's error per GPa can be many times that."}, "notes": ["The slopes leave out spin–orbit coupling, which can change them.", "The remaining notes are on the crystal's structure and ground state.", "In a wide-gap oxide of Ti, V, Nb, Ta, Mo or W, the gap in r²SCAN is typically 0 to 15% below the measured edge of absorption, by our tests."], "structure": {"cell": {"a": 8.262}, "sites": [["Sr", "8c", 0.25, 0.25, 0.25], ["Ca", "4a", 0, 0, 0], ["W", "4b", 0.5, 0.5, 0.5], ["O", "24e", 0.2687, 0, 0]], "relaxed_in": "r²SCAN", "starting_structure": "a calculated one from the Materials Project"}, "values": {"gap_slope_with_pressure_meV_per_GPa": 12.8, "gap_slope_with_log_volume_eV": -1.66, "least_direct_gap_slope_with_log_volume_eV": -1.78, "hydrostatic_bulk_modulus_GPa": 130}, "ground_state": {"method": "r²SCAN", "program": "dft", "energy_above_hull_meV_per_atom": 68, "band_gap_eV": 3.27, "band_gap_with_spin_orbit_eV": 3.25, "magnetic_order": "none"}, "notes_on_the_results": {"notes": ["With 2% less and more volume (steps of 0.02 in ln V), and the shape and atoms relaxed, the pressure changes by +2.72 and −2.48 GPa, which is a bulk modulus of 130 GPa.", "The r²SCAN gap changes by +34 meV when squeezed and by −33 meV when stretched, so dE/d ln V is −1.66 eV and dE/dP is 12.8 meV per GPa.", "The least direct gap changes by +36 meV when squeezed and by −35 meV when stretched, so its dE/d ln V is −1.78 eV and its dE/dP is 13.7 meV per GPa.", "The remaining notes are on the crystal's structure and ground state.", "The crystal lies 68 meV per atom above another structure of this formula, a measured one (COD 2104688) in space group P2_1/c."]}, "run_times": {"this_property": ["r²SCAN relaxation in a fixed cell, 3 runs (10 atoms, 7×7×7 k-mesh): from 8 s (1 step) to 9 s (3 steps) on 4 vCPUs (AMD EPYC), summing to 25 s.", "r²SCAN single point with band energies, 3 runs (10 atoms, 4×4×4 k-mesh, bands at 23 k-points): 5 to 7 s each on 4 vCPUs (AMD EPYC), summing to 18 s.", "Together these used 2.9 vCPU-minutes."]}}